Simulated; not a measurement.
{"material": "amorphous As₂₂Te₇₈", "family": "infrared chalcogenide glasses", "design": {"base": "Te", "second": "As", "second_percent": 22, "third": null, "third_percent": 0, "fourth": null, "fourth_percent": 0}, "nominal_atomic_percent": {"As": 22.0, "Te": 78.0}, "method": "One cell of this glass. A learned potential (a NEP) made a melt of about 100 atoms at 1400 K. The DFT code then cooled it on r²SCAN+rVV10's own forces, from 1200 to 300 K at 14 K/ps under 0.3 GPa, at Γ, with large-core PAW datasets, a cutoff of 300 eV, a smearing of 0.15 eV, steps of 12 fs and a loose convergence of the electrons. It then relaxed the atoms and the volume at 0 K, with its usual datasets. One cell's values scatter about the glass's. The load was chosen to bring six trial glasses near their measured densities when a learned potential cooled them. So fast a quench leaves more disorder than a real glass has, and the composition may really crystallise or unmix. The DFT code calculated the cells in r²SCAN+rVV10 at Γ, without spin. A cell counts as relaxed if no force is over 0.15 eV/Å. A learned potential proposes how the ions follow a strain or a field, and directions in which it slides are pinned. That can leave one cell's modulus a fifth too high. The moduli are Voigt's averages, an upper bound. Neighbours are counted within 0.4 Å of the sum of their covalent radii but not across four-membered rings, and their means are over the atoms. The mean bond length averages each kind of bond's median. The formation energy is from the elements' crystals, in the same build and at the same cutoff but on their own k-meshes, with no correction. The electrons' responses are plain r²SCAN's. ε∞ and the Born charges are by perturbation theory, on a shifted 2×2×2 mesh. The spectrum is the DFT code's, of independent electrons on a 2×2×2 mesh, with the empty bands raised by HSE06's shift. Tauc's line is fitted where α is 100,000 to 400,000 per cm. The index is at 1550 nm, from that spectrum alone. The index leaves out the defects' absorption, below the Tauc gap or under 0.25 eV in r²SCAN. From that cut up to the foot of the range of Tauc's fit, or to 0.2 eV above the cut if that is higher, ε₂ is capped by a curve of Tauc's form, (1 − cut/E)², which is scaled to meet the spectrum there, so that ε₂ falls to zero with no step. That shape is a choice. The cut, and the share of ε₂ that the cap keeps, are the whole glass's. A nearly gapless cell's index can be a fifth from the others'. In plain r²SCAN this cell's gap is 0.66 eV at Γ, but 0.43 eV on the spectrum's mesh, so a gap at Γ overstates its band gap.", "check_against_measurements": "None of these values has been checked against measurements.", "atoms_in_the_cell": {"As": 22, "Te": 78}, "density_g_per_cm3": 5.512, "youngs_modulus_gpa": null, "mean_coordination": 2.36, "mean_bond_length_angstrom": 2.729, "formation_energy_ev_per_atom": 0.119, "static_dielectric_constant": 31.319, "refractive_index": 4.584, "tauc_gap_ev": 0.66, "bulk_modulus_gpa": null, "shear_modulus_gpa": null, "electronic_dielectric_constant": 17.593, "hse06_gap_between_levels_at_gamma_ev": 0.974, "failures": [], "structure_relaxed_by_dft": {"cubic_cell_side_angstrom": 15.175, "positions_angstrom": {"As": [[8.343, 6.168, 3.68], [2.823, 11.812, 0.357], [9.752, 8.103, 6.669], [14.228, 1.008, 8.324], [13.776, 7.249, 14.921], [1.007, 5.786, 1.858], [7.683, 3.116, 4.816], [0.553, 15.133, 10.035], [5.374, 0.529, 2.779], [6.623, 2.348, 9.797], [14.915, 5.146, 14.175], [3.265, 4.891, 12.45], [4.616, 3.513, 6.724], [14.466, 5.686, 11.792], [2.981, 14.309, 0.169], [13.875, 6.711, 2.215], [6.789, 8.802, 13.358], [4.972, 5.657, 10.798], [3.692, 6.754, 7.382], [5.944, 7.266, 6.423], [10.321, 1.732, 11.711], [9.266, 10.403, 7.538]], "Te": [[11.287, 11.859, 5.143], [3.709, 12.31, 10.246], [2.765, 15.085, 12.858], [12.646, 10.925, 11.748], [6.146, 12.877, 6.711], [7.538, 10.729, 5.562], [0.267, 8.118, 12.095], [12.933, 9.563, 9.216], [11.579, 4.361, 1.927], [9.509, 2.624, 14.22], [6.486, 8.066, 0.737], [6.825, 6.296, 12.542], [4.086, 2.444, 9.097], [12.412, 7.916, 6.626], [1.991, 4.995, 4.24], [1.383, 4.508, 10.694], [7.734, 9.209, 9.419], [4.352, 5.57, 0.634], [9.932, 1.912, 5.215], [9.946, 7.754, 10.221], [8.822, 14.499, 5.792], [3.376, 12.254, 4.118], [4.4, 9.768, 13.008], [6.189, 1.438, 6.105], [9.508, 4.138, 11.087], [3.381, 2.991, 15.132], [7.027, 2.468, 2.201], [14.223, 2.674, 2.976], [4.28, 9.621, 3.787], [0.825, 8.347, 2.046], [10.65, 10.125, 0.636], [13.17, 2.514, 10.202], [5.566, 14.504, 0.413], [2.723, 7.016, 13.934], [14.089, 12.748, 14.798], [10.004, 4.358, 8.357], [2.147, 8.596, 6.289], [13.15, 10.95, 1.558], [7.226, 14.913, 9.73], [12.681, 3.639, 14.28], [14.833, 13.839, 5.238], [3.151, 1.976, 2.522], [0.516, 1.342, 13.589], [12.655, 13.584, 6.868], [12.732, 4.847, 8.528], [0.319, 6.521, 5.786], [6.647, 5.048, 7.63], [4.901, 10.828, 8.203], [11.974, 14.881, 0.616], [8.578, 13.469, 3.1], [5.583, 12.254, 12.272], [13.105, 9.87, 4.647], [1.063, 11.278, 13.706], [13.876, 15.063, 11.999], [5.591, 6.405, 3.927], [9.247, 6.083, 1.187], [9.385, 8.524, 4.106], [10.579, 9.129, 12.55], [13.427, 3.685, 5.49], [2.302, 1.307, 5.819], [3.114, 14.797, 7.898], [11.124, 13.273, 10.157], [9.347, 0.554, 1.602], [0.043, 12.64, 9.485], [10.001, 13.377, 12.931], [11.585, 6.336, 13.578], [1.529, 12.428, 7.103], [9.841, 0.378, 9.052], [12.945, 0.198, 3.182], [3.974, 7.905, 9.779], [8.773, 12.09, 0.26], [8.115, 0.523, 12.784], [5.99, 2.645, 12.275], [1.164, 12.319, 2.371], [0.468, 8.733, 9.401], [0.761, 2.871, 7.49], [6.314, 10.548, 1.954], [10.91, 4.817, 4.722]]}}, "notes_on_the_results": {"why_null": "Values of youngs_modulus_gpa, bulk_modulus_gpa and shear_modulus_gpa that aren't known to be sound are left out."}, "run_times": ["melt and quench on a learned NEP in LAMMPS, and an anneal on PET-MAD-S 1.6, of which only 4 hot melts are used here, 6 runs (100 atoms): 1,071 to 1,144 s each on 4 vCPUs (AMD EPYC).", "r²SCAN+rVV10 dynamics in the DFT code, for one of a quench's four stages, 16 runs (100 atoms): 166 to 213 s each on one H100.", "r²SCAN+rVV10 relaxation, 4 runs (100 atoms): 363 to 588 s each on 8 vCPUs (AMD EPYC, Intel Xeon).", "r²SCAN optical spectrum and HSE06 levels in the DFT code, 4 runs (100 atoms): 188 to 357 s each on 16 vCPUs (AMD EPYC, Intel Xeon).", "r²SCAN+rVV10 elastic constants in the DFT code, with the ions' moves proposed by the learned potential PET-MAD-S 1.6, 4 runs (100 atoms): 230 to 603 s each on 16 vCPUs (AMD EPYC, Intel Xeon).", "r²SCAN response to a field in the DFT code, 4 runs (100 atoms): 24 to 40 s each on one H100.", "r²SCAN+rVV10 force constants in the DFT code, along moves proposed by the learned potential PET-MAD-S 1.6, 4 runs (100 atoms): 198 to 295 s each on 16 vCPUs (AMD EPYC, Intel Xeon)."]}